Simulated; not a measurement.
{"formula": "(H3O)2C2O2N8", "space_group": "C2/m", "property": "refractive index and optical absorption", "method": {"name": "r²SCAN+rVV10 by independent particles, moved to HSE06's gap, without excitons, local fields, phonons or spin–orbit coupling", "program": "dft", "known_error": "In our tests on three crystals of molecules or rare-gas atoms the refractive index was 6 to 9% too high, partly because their relaxed cells are denser than the measured ones."}, "notes": ["Local fields, which are strong in a molecule or a molecular ion, would lower the index most along its bonds, and can halve the birefringence, though they hardly changed a carbonate's.", "The onsets rest on HSE06's gap, which is too narrow in such crystals, and leave out excitons, which lower a real edge and so take back much of that error, or reverse it. In our two tests, that gap lay 0.3 and 0.4 eV above the measured edge of absorption.", "Coordinates of k are in the reciprocal axes of the conventional cell.", "The remaining notes are on the crystal's structure and ground state.", "In a crystal of molecules, the gap in r²SCAN+rVV10 was typically 35 to 45% narrower than by G₀W₀ in our tests."], "caution": "The crystal's structure or ground state is in some doubt; see the notes after the results.", "structure": {"cell": {"a": 7.568, "b": 5.935, "c": 8.542, "beta": 116.79}, "sites": [["C", "4i", 0.0233, 0, 0.0906], ["H", "4i", 0.3785, 0, 0.8088], ["H", "4i", 0.3305, 0, 0.5841], ["H", "4i", 0.4236, 0, 0.2555], ["O", "4i", 0.3036, 0, 0.9349], ["O", "4i", 0.4288, 0, 0.712], ["N", "4i", 0.0197, 0, 0.6731], ["N", "4i", 0.1125, 0, 0.8477], ["N", "4i", 0.1689, 0, 0.3706], ["N", "4i", 0.2014, 0, 0.2299]], "relaxed_in": "r²SCAN+rVV10", "starting_structure": "a measured one from the Crystallography Open Database"}, "values": {"refractive_index_at_long_wavelengths": 1.81, "electronic_permittivity": 3.26, "refractive_index_at_589_nm": 1.85, "refractive_index_at_589_nm_by_polarisation": {"along b": 1.47, "nearly perpendicular to the ab plane": 2.0, "at 9° from a": 2.04}, "birefringence_at_long_wavelengths": 0.513, "birefringence_at_589_nm": 0.572, "abbe_number": 22, "onset_of_direct_absorption_at_1_per_μm_eV": 4.24, "onset_above_band_gap_eV": 0.0, "onset_of_direct_absorption_at_10_per_μm_eV": 4.35, "direct_absorption_at_589_nm_per_μm": 0, "efficiency_of_an_ideal_solar_cell_0.5_μm_thick_by_direct_absorption_percent": 0.0}, "ground_state": {"method": "r²SCAN+rVV10", "program": "dft", "energy_above_hull_meV_per_atom": 440, "magnetic_order": "none"}, "notes_on_the_results": {"notes": ["Every transition is moved up by 0.94 eV, which makes the least direct gap 4.24 eV, as in HSE06. That is also its band gap.", "The transition across r²SCAN+rVV10's least direct gap, at the zone-boundary point k = (1, 0, −1), is allowed: its Kane energy 2|p|²/m is 1.38 eV, as a mean over polarisations.", "Some polarisation reaches 1 per μm at 4.24 eV, and at 4.72 eV all of them do, a spread of 0.48 eV. The first polarisation lies at 30° from c and the last along b, 90° apart.", "Up to 11 eV, the mean ε₂, smoothed by 0.1 eV, has 6 peaks, of which the lowest in energy and the most prominent are 4.2 at 4.8 eV, 3.4 at 5.5 eV, 3.8 at 6.3 eV and 2.6 at 8.8 eV.", "The remaining notes are on the crystal's structure and ground state.", "Its volume ends 12% smaller and its cell's b ends 7% shorter than in the measured structure from which it began. The calculation leaves out thermal and zero-point expansion.", "Learned potentials relaxed some other structures of this formula and put them higher, and DFT didn't calculate them, so one may still be lower."]}, "run_times": {"this_property": ["HSE06 single point with band energies (20 atoms, 45 k-points, bands at 7 k-points): 14 s on 16 vCPUs (AMD EPYC).", "r²SCAN+rVV10 single point with independent-particle optics (20 atoms, 96 k-points, 48-point k-mesh for the optics, 84 bands, k·p interpolation between the k-points): 31 s on 4 vCPUs (AMD EPYC).", "r²SCAN+rVV10 single point with independent-particle optics (20 atoms, 96 k-points, 1 k-point for the optics, 28 empty bands): 25 s on 4 vCPUs (AMD EPYC).", "Together these used 7.5 vCPU-minutes."]}}